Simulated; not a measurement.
{"formula": "Ca5Au2Bi", "space_group": "I4/mcm", "property": "magnetic moments under pressure", "method": {"name": "r²SCAN, from cells of slightly less and more volume with the shape and atoms relaxed, at 0 K", "program": "dft", "known_error": "In our tests of r²SCAN on three strongly magnetic metals, the net moment's fall with pressure was within 12% of the measured one in two of them, but three times too small in YFe₂, and in 29 crystals whose d ln m/d ln V was 1 or more, another meta-GGA found no magnetic order in half, and typically differed by a factor of two in the rest."}, "notes": ["The values leave out spin–orbit coupling."], "caution": "The crystal's structure or ground state is in some doubt; see the notes after the results.", "values": {"log_moment_slope_with_log_volume": -1.14, "hydrostatic_bulk_modulus_GPa": 36.0}, "structure": {"cell": {"a": 8.026, "c": 14.677}, "sites": [["Ca", "4c", 0, 0, 0], ["Ca", "16l", 0.1687, 0.6687, 0.1369], ["Au", "8h", 0.3726, 0.8726, 0], ["Bi", "4a", 0, 0, 0.25]], "relaxed_in": "r²SCAN", "starting_structure": "a calculated one, made by putting other elements into a structure from the Materials Project or the Crystallography Open Database and relaxing it with the learned potential PET-OMat"}, "ground_state": {"method": "r²SCAN", "program": "dft", "energy_above_hull_meV_per_atom": 19, "magnetic_order": "ferromagnetic"}, "notes_on_the_results": {"notes": ["With 2% less and more volume (steps of 0.02 in ln V), and the shape and atoms relaxed, in the same magnetic order, the pressure changes by +0.75 and −0.69 GPa, which is a bulk modulus of 36.0 GPa. Each 1% of volume changes a by 0.25% and c by 0.51%.", "The integral of the spin density's size, which is 0.08 μB per atom, changes by +2.01% when squeezed and by −2.56% when stretched, so d ln m/d ln V is −1.14. The net moment changes by −0.002 and −0.004 μB per formula unit.", "The remaining notes are on the crystal's structure and ground state.", "DFT often gives a metal weak moments that the real one lacks, so this one's may not be real."]}, "run_times": {"this_property": ["r²SCAN relaxation in a fixed cell, 5 runs (16 atoms, 200 k-points, spin-polarised): from 27 s (1 step) to 87 s (3 steps) on 16 vCPUs (AMD EPYC), summing to 4.2 min."]}}